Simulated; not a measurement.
{"formula": "InSe", "space_group": "C2/m", "property": "band gap", "method": {"name": "HSE06, without phonons or spin–orbit coupling, but for the values that name the coupling", "program": "dft", "known_error": "In our tests on 150 semiconductors to which it gave 1 to 4 eV, HSE06 missed the measured gap by 0.3 eV on average, and was up to about 1 eV too narrow in ionic ones."}, "notes": ["HSE06's band edges were sought on its k-mesh, at points where the ground state's bands lie at or near their edges, and where its own levels pointed to a narrower gap. So a place that symmetry doesn't fix is usually taken from those bands, and is only rough.", "Coordinates of k are in the reciprocal axes of the conventional cell."], "caution": "The crystal's structure or ground state is in some doubt; see the notes after the results.", "structure": {"cell": {"a": 11.752, "b": 4.106, "c": 4.711, "beta": 110.35}, "sites": [["In", "4i", 0.1131, 0, 0.4644], ["Se", "4i", 0.3424, 0, 0.8506]], "relaxed_in": "r²SCAN+rVV10", "starting_structure": "a calculated one from the Materials Project"}, "values": {"band_gap_eV": 1.58, "gap_type": "indirect", "valence_top_at": "near k = (0.56, 0, −0.33)", "conduction_bottom_at": "near k = (0.79, 0, −0.04)", "least_direct_gap_eV": 1.86, "least_direct_gap_at": "near k = (0.43, 0, −0.36)", "band_gap_with_spin_orbit_eV": 1.58}, "measured": ["Measured on InSe (phase not stated): band gap 1.19 eV (single crystal, 293 K).", "Measured on InSe (phase not stated): band gap 1.3 eV (300 K).", "Measured on InSe (phase not stated): band gap 1.27 eV (single crystal, n-type, long-wavelength photoresponse cut-off, photocurrent spectrum cut-off).", "Measured on InSe (hexagonal layered): smallest direct gap 1.4 eV.", "Measured on InSe (layered): smallest direct gap 1.42 eV (optical)."], "ground_state": {"method": "r²SCAN+rVV10", "program": "dft", "energy_above_hull_meV_per_atom": 14, "band_gap_eV": 1.26, "magnetic_order": "none"}, "notes_on_the_results": {"notes": ["Spin–orbit coupling doesn't change the gap in r²SCAN on this structure, and so is taken not to change HSE06's.", "The remaining notes are on the crystal's structure and ground state.", "The crystal lies 14 meV per atom above another structure of this formula, one from the Materials Project in space group R3m."]}, "run_times": {"this_property": ["HSE06 single point with band energies (4 atoms, 147 k-points, bands at 8 k-points): 45 s on 16 vCPUs (AMD EPYC).", "r²SCAN single point, 2 runs (4 atoms): 2 s (100 k-points) and 11 s (360 k-points) on 4 vCPUs (AMD EPYC).", "r²SCAN single point with band energies, 4 runs (4 atoms, 100 k-points): from 2 s (bands at 11 k-points) to 7 s (bands at 156 k-points) on 4 vCPUs (AMD EPYC), summing to 17 s.", "r²SCAN+SOC single point with band energies (4 atoms, 100 k-points, with a search for the band edges): 28 s on 16 vCPUs (AMD EPYC).", "Together these used 21 vCPU-minutes.", "Of these, the runs added for a study of the band edges with spin–orbit coupling used 9.5 vCPU-minutes."]}}